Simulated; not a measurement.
{"formula": "LiPmSmZn", "space_group": "P4mm", "property": "vacancy", "of": {"defect": "Zn vacancy", "charge": 0}, "method": {"name": "r²SCAN supercell, relaxed in a fixed cell", "program": "our DFT code", "known_error": "In 25 pure metals the vacancy's energy was 0.3 eV from the measured one on average and up to 1.1 eV off; no alloy or metallic compound was checked, and of magnetic compounds only two oxides, whose O vacancies were 0.3 and 0.9 eV too high."}, "notes": ["It is in a ferromagnetic supercell of 48 atoms that repeats every 11.2 Å.", "In the compound the chemical potential of Zn is at most its element's, and wherever it is lower, the vacancy costs less by as much.", "The remaining notes are on the crystal's structure and ground state.", "Pm and Sm are calculated as trivalent, with their 4f electrons held in the core, so those moments and levels are left out. Their PAW files are pslibrary's, regenerated with an added f projector that was set by agreement with VASP."], "caution": "The crystal's structure or ground state is in some doubt; see the notes after the results.", "structure": {"cell": {"a": 3.712, "c": 7.48}, "sites": [["Li", "1a", 0, 0, 0], ["Pm", "1b", 0.5, 0.5, 0.2779], ["Sm", "1b", 0.5, 0.5, 0.7271], ["Zn", "1a", 0, 0, 0.5057]], "relaxed_in": "r²SCAN", "starting_structure": "a calculated one from the Alexandria database"}, "values": {"formation_energy_with_its_atom_put_in_its_element_eV": 1.76, "the_same_with_no_atom_moved_eV": 1.79, "element_as": "hcp Zn (space group P6_3/mmc)", "change_of_net_moment_without_4f_moments_muB": 0.2}, "ground_state": {"method": "r²SCAN", "program": "our DFT code", "energy_above_hull_meV_per_atom": 44, "magnetic_order_without_4f_moments": "ferromagnetic", "kind_of_order_is_decided_in_this_method": false}, "notes_on_the_results": {"notes": ["Relaxing moves the nearest atoms: 4 Sm by 0.02 Å inwards; 4 Pm by 0.02 Å inwards; 1 Li by 0.09 Å outwards; 4 Zn by 0.01 Å inwards.", "A learned potential (PET-OMat) gave DFT its first guess, and found no other low minimum by pushing the atoms around this vacancy.", "The 4f electrons of Pm and Sm are held in the core, so their moments are left out, and their number can't change beside a vacancy.", "The remaining notes are on the crystal's structure and ground state.", "The magnetic order is undecided, since the lowest states are too close to rank with confidence. DFT often gives a metal weak moments, outside its 4f shells, that the real one lacks, so this one's may not be real. In the real crystal, ordered 4f spins can induce such weak moments, and set their order."]}, "run_times": {"this_property": ["The learned potential PET-OMat, relaxations of a supercell with a vacancy (47 atoms, 1 defect position): 20 s on 16 vCPUs (Intel Xeon).", "Our DFT code, r²SCAN relaxation in a fixed cell, 2 runs (18 k-points, spin-polarised, 4 steps): 2.8 min (47 atoms) and 5.8 min (48 atoms) on 16 vCPUs.", "Our DFT code, r²SCAN single point, 3 runs (spin-polarised): from 3.1 min (4 atoms, 1,728 k-points) to 68 min (47 atoms, 144 k-points) on 16 vCPUs (Intel Xeon), summing to 76 min.", "Our DFT code, r²SCAN single point (4 atoms, 216 k-points, spin-polarised): 2.2 min on 4 vCPUs (Intel Xeon).", "Together these used 23 vCPU-hours.", "Its runs, timed or not, include those on the perfect crystal, but not any shared ones behind its element's energy."]}}